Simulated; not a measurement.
{"formula": "Ti2Ga", "space_group": "P6_3/mmc", "property": "pair of antisites", "of": {"defect": "Ga and Ti on each other's sites", "charge": 0}, "method": {"name": "r²SCAN supercell, relaxed in a fixed cell", "program": "dft", "known_error": "It wasn't checked against measurement; in our tests larger cells changed it by up to 0.52 eV, and may change it by more where the two atoms aren't neighbours or leave their sites."}, "notes": ["Two nearby atoms of unlike elements, from among Ga and Ti, were exchanged in a ferromagnetic supercell of 54 atoms that repeats every 9.5 Å, and all atoms were relaxed in the fixed cell.", "An element's sites are numbered in the order in which the structure lists them.", "The remaining notes are on the crystal's structure and ground state.", "r²SCAN can give a metal moments that are too large, or that the real one lacks, and can choose the wrong order."], "caution": "The crystal's structure or ground state is in some doubt; see the notes after the results.", "structure": {"cell": {"a": 4.519, "c": 5.467}, "sites": [["Ti", "2a", 0, 0, 0], ["Ti", "2c", "1/3", "2/3", 0.25], ["Ga", "2d", "1/3", "2/3", 0.75]], "relaxed_in": "r²SCAN", "starting_structure": "a measured one from the Crystallography Open Database"}, "values": {"energy_to_exchange_two_nearby_atoms_eV": 1.57}, "ground_state": {"method": "r²SCAN", "program": "dft", "energy_above_hull_meV_per_atom": 0, "magnetic_order": "ferromagnetic"}, "notes_on_the_results": {"notes": ["The cheapest pair is Ga–Ti1 (2.97 Å), whose exchange takes 1.57 eV.", "The mean distance to the atoms that were nearest to each site goes from 2.76 to 2.79 Å with Ti on Ga's site (8 Ti, which end at 2.59 to 3.06 Å) and from 2.91 to 2.93 Å with Ga on Ti1's site (9 Ti and 5 Ga, which end at 2.72 to 3.29 Å). Those atoms are each site's nearest before the swap, and needn't be so afterwards.", "The exchanged atoms' moments: Ti −0.5 μB, against +1.0 on its own site. Each is counted in a sphere whose size follows the atom's shortest bond, so part of a change can come from that. It changes the crystal's net moment by −6.72 μB.", "A learned potential (PET-OMat) gave DFT its first guesses, and found no other low minimum by pushing the atoms around this pair, leaving aside any in which it goes back. Also relaxed: Ga–Ti1 (2.92 Å), 0.06 eV higher; Ga–Ti2 (2.74 Å), 0.74 eV higher; Ga–Ti2 (2.61 Å), 0.76 eV higher; Ga–Ti2 (2.72 Å), 0.96 eV higher. Part of that comparison is only on the relaxation's coarser k-points.", "The remaining notes are on the crystal's structure and ground state.", "In its magnetic order, a distortion shifts atoms by up to 0.06 Å, which is averaged out in the structure that is given."]}, "run_times": {"this_property": ["The learned potential PET-OMat, relaxations of a supercell with an antisite pair (54 atoms, 5 defect positions): 19 s on 16 vCPUs (Intel Xeon).", "r²SCAN relaxation in a fixed cell, 8 runs (54 atoms, 3×3×3 k-mesh, spin-polarised): from 1.8 min (5 steps) to 4.8 min (6 steps) on 16 vCPUs (AMD EPYC), summing to 28 min.", "r²SCAN single point, 10 runs (spin-polarised): from 11 s (6 atoms, 1,764 k-points) to 8.9 min (54 atoms, 196 k-points) on 16 vCPUs (AMD EPYC), summing to 29 min.", "r²SCAN single point (6 atoms, 243 k-points, spin-polarised): 8 s on 4 vCPUs (AMD EPYC).", "Together these used 15 vCPU-hours.", "Its runs, timed or not, include those on the perfect crystal."]}}